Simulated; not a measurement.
{"formula": "FeRhPt2", "space_group": "Cmmm", "property": "magnetic ground state among collinear orders", "method": {"name": "r²SCAN", "program": "dft", "known_error": "On metals of V to Ni other than oxides and halides in our tests, it told rightly whether a magnet has a net moment or is an antiferromagnet in 82 of 96, made strong magnets' net moments 14% too large on average, and gave moments to 13 of 22 that have no magnetic order. Its competing phases and elements may have used any of our builds. Put on one zero, their energies agreed within 0.13 meV per atom in nine of ten, but about one magnetic run in fifty ended in another state."}, "notes": ["The moments are spins alone, and a site's is that within a sphere whose radius is about 0.4 of its atom's shortest bond.", "The values with spin–orbit coupling rest on a further run, with no atom moved and the spins started along c. All the others leave it out.", "Moments that are too large can reverse the polarisation's sign, as they do in iron.", "r²SCAN puts the magnetic metals Cr, Fe and Co too low in energy beside many of their compounds, so one that has been made can seem unstable, most of all where that element is among its competing phases.", "In our tests r²SCAN made most magnetic metals' net moments too large, a few by over half. A weak moment can be several times too large, and even a large one may not be real."], "caution": "Some of these results are doubtful; see the notes after them.", "values": {"magnetic_order": "ferromagnetic", "kind_of_order_is_decided_in_this_method": true, "net_moment_μB_per_formula_unit": 4.65, "magnetisation_T": 0.95, "site_moments_μB": {"Fe": 3.43, "Rh": 0.64, "Pt": 0.37}, "spin_polarisation_at_fermi_level_percent": -8, "with_spin_orbit": {"sizes_of_spin_moments_μB": {"Fe": 3.42, "Rh": 0.54, "Pt": 0.34}, "net_spin_moment_μB_per_formula_unit": 4.5}, "without_it_on_the_same_k_points": {"sizes_of_spin_moments_μB": {"Fe": 3.43, "Rh": 0.55, "Pt": 0.35}, "net_spin_moment_μB_per_formula_unit": 4.52}, "list_of_orders": [{"order": "parallel spins", "energy_meV_per_magnetic_atom": 0}, {"order": "spins opposed in none of the Fe–Fe pairs at 2.73 Å and all at 4.73 Å", "energy_meV_per_magnetic_atom": 33}, {"order": "spins opposed in none of the Fe–Fe pairs at 2.73 Å and half at 4.73 Å", "energy_meV_per_magnetic_atom": 38}, {"order": "spins opposed in none of the Fe–Fe pairs at 2.73 Å and 1/4 at 4.73 Å", "energy_meV_per_magnetic_atom": 40}, {"order": "spins opposed in all of the Fe–Fe pairs at 2.73 Å and none at 4.73 Å", "energy_meV_per_magnetic_atom": 145}]}, "structure": {"cell": {"a": 5.424, "b": 7.738, "c": 2.726}, "sites": [["Fe", "2a", 0, 0, 0], ["Rh", "2b", 0.5, 0, 0], ["Pt", "4f", 0.25, 0.25, 0.5]], "relaxed_in": "r²SCAN", "starting_structure": "a calculated one from the Alexandria database"}, "ground_state": {"method": "r²SCAN", "program": "dft", "energy_above_hull_meV_per_atom": 39}, "notes_on_the_results": {"notes": ["By their coarse meshes of k-points, the list's energies can be several meV off.", "The polarisation is averaged over about 0.1 eV, and is negative since it favours the minority spin.", "The crystal lies 39 meV per atom above another structure of this formula, one from OQMD in space group P4/mmm.", "This is the lowest state found from 12 collinear starts. The list's distances and energies, per Fe, are from rougher runs with fewer k-points, on the structure relaxed from parallel spins. With the two compared states relaxed and with the full k-points, the best other state lies 24 meV per Fe higher. The list leaves out further states, from +87 up."]}}